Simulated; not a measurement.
{"formula": "La2Pt3AgAl4", "space_group": "P-4m2", "property": "orbital make-up of the electronic states", "method": {"name": "r²SCAN, with Löwdin's projections of the states", "program": "our DFT code", "known_error": "In our tests on 61 crystals, our DFT code and VASP agreed within 0.05 eV on a centre and 1 point on a share nine times in ten, but another choice of orbitals often changes a share by 10 to 60% of itself, and typically moves a centre by 0.1 eV, or by 0.3 for an early metal's d and 0.7 for a metal's p."}, "notes": ["Our DFT code projects the states on free atoms' orbitals, made orthogonal by Löwdin's method, and our own script averages over energy, so counts and shares are approximate.", "A shell's centre is the mean energy of the middle 80% of its filled states, over all its element's atoms, and its marks are the means around their 10% and 90% points. Its count includes its share of the bonds, so a formally empty shell has one too.", "Energies are from the Fermi level, and states are counted down to −12 eV, or −17 for La 5d and Al 3p. A shell may have gaps between its marks, so its centre is a mean and needn't be a level. Weight in a distant band can pull a mark far out, and the centre too.", "Densities of states are of both spins, and are converged to about 5%, except beside narrow peaks and in dips. Those at the Fermi level are averaged over about 0.1 eV, so beside a steep edge they take in its tail.", "The rest of the states lies in shells that aren't named, such as most elements' outer s, or in no orbital, as between the atoms. Most metals' empty p shells aren't projected on, so their neighbours' counts and shares take in part of that weight.", "The d shell of La is wide enough to take in part of the neighbours' states, so its weight in the filled states and at the Fermi level can be too high.", "The f shell of La is empty in the free atom, so its count is mixed in from other states, and its weight in the filled states and at the Fermi level depends much on the projection.", "These states are calculated without spin–orbit coupling, which would split Pt 5d."], "structure": {"cell": {"a": 4.378, "c": 10.386}, "sites": [["La", "2g", 0, 0.5, 0.2546], ["Pt", "1a", 0, 0, 0], ["Pt", "2g", 0, 0.5, 0.6289], ["Ag", "1b", 0.5, 0.5, 0], ["Al", "1c", 0.5, 0.5, 0.5], ["Al", "1d", 0, 0, 0.5], ["Al", "2g", 0, 0.5, 0.8696]], "relaxed_in": "r²SCAN", "starting_structure": "a calculated one from the Alexandria database"}, "values": {"filled_shells": {"La 5d": {"electrons_per_atom": 2.1, "centre_eV": -2.44, "lower_mark_eV": -6.3, "upper_mark_eV": -0.2}, "La 4f": {"electrons_per_atom": 0.2, "centre_eV": -1.93, "lower_mark_eV": -4.9, "upper_mark_eV": -0.1}, "Pt 5d": {"electrons_per_atom": 9.0, "centre_eV": -3.64, "lower_mark_eV": -5.0, "upper_mark_eV": -2.3}, "Ag 4d": {"electrons_per_atom": 9.7, "centre_eV": -5.62, "lower_mark_eV": -6.5, "upper_mark_eV": -4.2}, "Al 3p": {"electrons_per_atom": 2.1, "centre_eV": -2.98, "lower_mark_eV": -6.5, "upper_mark_eV": -0.3}}, "states_at_the_fermi_level_per_eV_per_atom": 0.68, "mean_states_per_eV_per_atom_in_ranges_from_the_fermi_level": {"−1.5 to 0 eV": 0.51, "−0.3 to 0 eV": 0.8, "0 to 0.3 eV": 0.57, "0 to 1.5 eV": 0.45}, "shares_at_the_fermi_level_percent": {"Al 3p": 40, "La 5d": 31, "Pt 5d": 13, "La 4f": 3, "Ag 4d": 1, "the rest": 13}, "states_at_the_fermi_level_per_eV_per_atom_of_its_element": {"La 5d": 1.05, "La 4f": 0.099, "Pt 5d": 0.29, "Ag 4d": 0.088, "Al 3p": 0.68}}, "ground_state": {"method": "r²SCAN", "program": "our DFT code", "energy_above_hull_meV_per_atom": 22, "magnetic_order": "none"}, "notes_on_the_results": {"notes": ["Within 1.5 eV of the Fermi level the density of states, per eV and atom and averaged over about 0.1 eV, is highest (0.81) at −0.25 eV. It stays above half of that from −0.97 to +0.78 eV. Within 1.5 eV of the Fermi level it is lowest (0.26) at −1.45 eV."]}, "run_times": {"this_property": ["Our DFT code, r²SCAN single point with density of states (10 atoms, 256 k-points, 1,575-point k-mesh for the density of states): 29 s on 16 vCPUs (AMD EPYC)."]}}